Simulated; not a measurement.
{"formula": "SrGe3Se4", "space_group": "Pm", "property": "spontaneous polarisation and its reversal", "method": {"name": "r²SCAN+rVV10, by the Berry phase along a path from a relaxed non-polar structure, at 0 K", "program": "The DFT code, with our own scripts for that structure, the path, the branch and the barrier", "known_error": "In our tests on 22 ferroelectric phases, the polarisation at 0 K was typically 28% from the one measured at finite temperature and usually too high, by half or more in all five with barriers under 5 meV per atom. At worst it was 6.6 times the measured one in SrBi₂Ta₂O₉ and 3.5 times in Sn₂P₂S₆, or 1.9 and 2.3 times other published values, which we took up only after seeing those misses. No measurement tests the barrier or the field."}, "notes": ["The polarisation is the change from the reference, a non-polar structure halfway to the reversed crystal, on the one branch that the Berry phase follows over 7 points of a path from there to the crystal, which are interpolated and not relaxed. It is the charge that this route carries, and one that moves other atoms, or turns whole molecules, can give another size or the opposite sign.", "The components add as vectors along the cell's oblique axes, and so aren't projections.", "The reference was relaxed with its symmetry held, and is given with its own axes, origin and order of sites.", "The reference is the top of the path. Another route could be easier.", "The ideal field comes from the path's steepest slope of the energy against the polarisation, with the whole crystal turning over at once. Real crystals switch at far lower fields, by moving the walls between domains, if they don't break down first.", "References were sought only in the crystal's primitive cell. An antipolar order that needs a larger cell wasn't tried, and could lie far lower, even below the crystal."], "caution": "Some of these results are doubtful; see the notes after them.", "structure": {"cell": {"a": 4.351, "b": 3.996, "c": 11.337, "beta": 89.88}, "sites": [["Sr", "1a", 0, 0, 0], ["Ge", "1a", 0.22, 0, 0.4945], ["Ge", "1b", 0.5485, 0.5, 0.2872], ["Ge", "1b", 0.8113, 0.5, 0.7707], ["Se", "1a", 0.4437, 0, 0.7726], ["Se", "1a", 0.9353, 0, 0.2883], ["Se", "1b", 0.4992, 0.5, 0.07], ["Se", "1b", 0.8715, 0.5, 0.5558]], "relaxed_in": "r²SCAN+rVV10", "starting_structure": "a calculated one from the Open Quantum Materials Database"}, "values": {"spontaneous_polarisation_μC_per_cm2": 61.7, "switching_barrier_upper_bound_meV_per_atom": 58.5, "polar_well_depth_upper_bound_meV_per_atom": 58.5, "ideal_switching_field_upper_bound_MV_per_cm": 18.3, "its_components_along_the_axes_μC_per_cm2": {"a": -30.6, "c": -53.5}, "quanta_between_branches_μC_per_cm2": {"a": 35.4, "c": 92.2}, "shifts_along_the_polarisation_Å": {"Sr": 0.87, "Ge1": 0.44, "Ge2": 0.54, "Ge3": -0.16, "Se1": -0.3, "Se2": 0.61, "Se3": 0.18, "Se4": -0.49}, "reference_band_gap_eV": 0.5, "reference_energy_above_the_crystal_meV_per_atom": 58.5, "reference_structure": {"space_group": "P2/m", "cell": {"a": 4.225, "b": 4.055, "c": 11.665, "beta": 92.47}, "sites": [["Sr", "1a", 0, 0, 0], ["Ge", "1c", 0, 0, 0.5], ["Ge", "2n", 0.4663, 0.5, 0.7421], ["Se", "1e", 0.5, 0.5, 0], ["Se", "1h", 0.5, 0.5, 0.5], ["Se", "2m", 0.0671, 0, 0.7368]]}}, "ground_state": {"method": "r²SCAN+rVV10", "program": "dft", "energy_above_hull_meV_per_atom": 76, "magnetic_order": "none"}, "notes_on_the_results": {"notes": ["The shifts of the crystal's sites run from the reference to the crystal, and are measured from the mean of the Se atoms. The largest shift in any direction is 0.97 Å, of Sr.", "The path has a gap at every point that was calculated.", "The search went on to far references, which take a large shear, or a shift of over 1.2 Å for some atom or 0.56 Å as a root mean square, but any that DFT was given couldn't be relaxed, or changed too far as it relaxed.", "The remaining notes are on the crystal's structure and ground state.", "At its size, the gap in r²SCAN+rVV10 is typically 20 to 40% too narrow, by our tests, and can be under half the real one."]}, "run_times": {"this_property": ["r²SCAN+rVV10 relaxation, 4 runs (8 atoms): from 13 s (180 k-points, 6 steps) to 22 s (432 k-points, 5 steps) on 16 vCPUs, summing to 64 s.", "r²SCAN+rVV10 single point (8 atoms, 196 k-points): 21 s on 4 vCPUs (Intel Xeon).", "r²SCAN+rVV10 single point with band energies (8 atoms, 120 k-points, bands at 186 k-points): 13 s on 16 vCPUs (AMD EPYC).", "r²SCAN+rVV10 single point with band energies, 2 runs (8 atoms, 120 k-points): 13 s (bands at 50 k-points) and 16 s (bands at 10 k-points) on 4 vCPUs.", "r²SCAN+rVV10 single point with Berry-phase polarisation, 7 runs (8 atoms, 360 k-points): 10 to 16 s each on 16 vCPUs, summing to 95 s.", "Together these used 49 vCPU-minutes."]}}